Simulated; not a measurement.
{"series": "Gases through monolayer h-BN with a six-atom hole (one ring) whose 6 rim atoms each carry one H", "what_changes": "the gas", "about": "These values are gathered from the members' own records, and the series may have further members that aren't given here. A pair of members is compared in the methods that have both. The methods disagree on it if two put it in opposite orders, each by more than any stated margin, and it's otherwise too close to tell if one is within that margin. Signs are counted likewise. A percentage is null where the mean size is within the margin. Agreement between methods doesn't show that they're right.", "quantities": [{"quantity": "the highest saddle on the lowest way through that was found, over the free gas and the empty sheet (negative where it's no barrier to a molecule that comes from the gas), in eV", "methods_and_checks": ["Plane-wave PAW DFT in VASP 6.6.1, on a neutral, free-standing sheet. r²SCAN+rVV10 (in TaS₂ and NbS₂, rev-vdW-DF2) relaxed the minima and paths, which the learned potential PET-MAD-S 1.6 proposed, and the other functionals are single points at its structures. Energies are static, with no zero-point terms. This kind missed four of its five marks against measurements, in r²SCAN+rVV10, one of them only for want of two rates. The barriers out of bilayer silica's cage for Ar, Kr and Xe are 1% under, 11% over and 22% over those that we infer from release temperatures on Ru (Zhong et al., Adv. Funct. Mater. 29, 1806583), so their rise from Ar to Xe is 57% too steep. Ten wells on graphene are 19% deeper in all than values scaled from graphite's, and neon's twice as deep. Three wells' heights are within 4%. Of twelve measured limits on rates through perfect sheets, ten are met, and for two we have no rate. We found no measured barrier for a known vacancy, boundary or hole, so those are unchecked. The search can miss a lower path or minimum. Eight random cases were searched again, harder and from another seed: seven gave the same within 2 meV, and one a top 16% higher. In cells 1.8 times as large, three cases on graphene and h-BN had tops and wells within 7%. The other functionals are at the main one's lattice constant, so part of their spread is strain. In graphene and h-BN, RPBE gains about 0.8 eV for each Å by which the sheet's bonds lengthen in all, which can be most of a low barrier, and rev-vdW-DF2 a third of that. On the chalcogenides that turns the relaxations' noise into up to 0.01 eV, or all of helium's well. "], "members": [{"member": "H₂", "note": "At the top the sheet's bonds are 0.21 Å longer in all than when it is empty. By a fit across our cases, that alone lowers RPBE+D3(0)'s value by about 0.2 eV, as the sheet isn't at its own lattice constant, so the spread here isn't that of the fully relaxed methods.", "r²SCAN+rVV10": 0.64, "HSE06+D3(BJ)": 0.66, "rev-vdW-DF2": 0.62, "RPBE+D3(0)": 0.47}, {"member": "He", "note": "At the top the sheet's bonds are 0.16 Å longer in all than when it is empty. By a fit across our cases, that alone lowers RPBE+D3(0)'s value by about 0.1 eV, as the sheet isn't at its own lattice constant, so the spread here isn't that of the fully relaxed methods.", "r²SCAN+rVV10": 0.49, "HSE06+D3(BJ)": 0.51, "rev-vdW-DF2": 0.47, "RPBE+D3(0)": 0.33}, {"member": "CH₄", "note": "At the top the sheet's bonds are 0.49 Å longer in all than when it is empty. By a fit across our cases, that alone lowers RPBE+D3(0)'s value by about 0.4 eV, as the sheet isn't at its own lattice constant, so the spread here isn't that of the fully relaxed methods.", "r²SCAN+rVV10": 1.94, "HSE06+D3(BJ)": 2.06, "rev-vdW-DF2": 1.86, "RPBE+D3(0)": 1.68}, {"member": "NH₃", "note": "The gas bonds to the opening on its way, so it may stay there, and block it or react further, instead of passing. The search met a minimum in which the gas has bonded to the sheet, whole but with one of the sheet's H in place of one of its own, 0.38 eV under the free gas in r²SCAN+rVV10, which includes any change in the sheet's own form. At the top the sheet's bonds are 0.51 Å longer in all than when it is empty. By a fit across our cases, that alone lowers RPBE+D3(0)'s value by about 0.4 eV, as the sheet isn't at its own lattice constant, so the spread here isn't that of the fully relaxed methods.", "r²SCAN+rVV10": 1.2, "HSE06+D3(BJ)": 1.35, "rev-vdW-DF2": 1.14, "RPBE+D3(0)": 0.96}, {"member": "H₂O", "note": "At the top the sheet's bonds are 0.38 Å longer in all than when it is empty. By a fit across our cases, that alone lowers RPBE+D3(0)'s value by about 0.3 eV, as the sheet isn't at its own lattice constant, so the spread here isn't that of the fully relaxed methods.", "r²SCAN+rVV10": 0.72, "HSE06+D3(BJ)": 0.88, "rev-vdW-DF2": 0.71, "RPBE+D3(0)": 0.58}, {"member": "HF", "note": "At the top the sheet's bonds are 0.30 Å longer in all than when it is empty. By a fit across our cases, that alone lowers RPBE+D3(0)'s value by about 0.2 eV, as the sheet isn't at its own lattice constant, so the spread here isn't that of the fully relaxed methods.", "r²SCAN+rVV10": 0.46, "HSE06+D3(BJ)": 0.66, "rev-vdW-DF2": 0.48, "RPBE+D3(0)": 0.4}, {"member": "Ne", "note": "At the top the sheet's bonds are 0.24 Å longer in all than when it is empty. By a fit across our cases, that alone lowers RPBE+D3(0)'s value by about 0.2 eV, as the sheet isn't at its own lattice constant, so the spread here isn't that of the fully relaxed methods.", "r²SCAN+rVV10": 0.68, "HSE06+D3(BJ)": 0.84, "rev-vdW-DF2": 0.72, "RPBE+D3(0)": 0.6}, {"member": "CO", "note": "At the top the sheet's bonds are 0.42 Å longer in all than when it is empty. By a fit across our cases, that alone lowers RPBE+D3(0)'s value by about 0.3 eV, as the sheet isn't at its own lattice constant, so the spread here isn't that of the fully relaxed methods.", "r²SCAN+rVV10": 1.3, "HSE06+D3(BJ)": 1.45, "rev-vdW-DF2": 1.26, "RPBE+D3(0)": 1.07}, {"member": "N₂", "note": "At the top the sheet's bonds are 0.43 Å longer in all than when it is empty. By a fit across our cases, that alone lowers RPBE+D3(0)'s value by about 0.3 eV, as the sheet isn't at its own lattice constant, so the spread here isn't that of the fully relaxed methods.", "r²SCAN+rVV10": 1.47, "HSE06+D3(BJ)": 1.63, "rev-vdW-DF2": 1.41, "RPBE+D3(0)": 1.26}, {"member": "NO", "note": "The search met a minimum in which the gas has broken, 1.56 eV under the free gas in r²SCAN+rVV10, which includes any change in the sheet's own form. The barrier to that wasn't calculated. At the bonded minimum the guest has pulled one of the sheet's atoms from its place. At the top the sheet's bonds are 0.41 Å longer in all than when it is empty. By a fit across our cases, that alone lowers RPBE+D3(0)'s value by about 0.3 eV, as the sheet isn't at its own lattice constant, so the spread here isn't that of the fully relaxed methods.", "r²SCAN+rVV10": 1.11, "HSE06+D3(BJ)": 1.33, "rev-vdW-DF2": 1.08, "RPBE+D3(0)": 0.94}, {"member": "O₂", "note": "The search met a minimum in which the gas has broken, 6.78 eV under the free gas in r²SCAN+rVV10, which includes any change in the sheet's own form. The barrier to that wasn't calculated. At the bonded minimum the guest has pulled one of the sheet's atoms from its place. At the top the sheet's bonds are 0.36 Å longer in all than when it is empty. By a fit across our cases, that alone lowers RPBE+D3(0)'s value by about 0.3 eV, as the sheet isn't at its own lattice constant, so the spread here isn't that of the fully relaxed methods.", "r²SCAN+rVV10": 1.03, "HSE06+D3(BJ)": 1.27, "rev-vdW-DF2": 1.0, "RPBE+D3(0)": 0.87}, {"member": "H₂S", "note": "At the top the sheet's bonds are 0.62 Å longer in all than when it is empty. By a fit across our cases, that alone lowers RPBE+D3(0)'s value by about 0.5 eV, as the sheet isn't at its own lattice constant, so the spread here isn't that of the fully relaxed methods.", "r²SCAN+rVV10": 2.06, "HSE06+D3(BJ)": 2.16, "rev-vdW-DF2": 1.9, "RPBE+D3(0)": 1.76}, {"member": "HCl", "note": "At the top the sheet's bonds are 0.45 Å longer in all than when it is empty. By a fit across our cases, that alone lowers RPBE+D3(0)'s value by about 0.4 eV, as the sheet isn't at its own lattice constant, so the spread here isn't that of the fully relaxed methods.", "r²SCAN+rVV10": 1.81, "HSE06+D3(BJ)": 1.92, "rev-vdW-DF2": 1.71, "RPBE+D3(0)": 1.61}, {"member": "Ar", "note": "At the top the sheet's bonds are 0.48 Å longer in all than when it is empty. By a fit across our cases, that alone lowers RPBE+D3(0)'s value by about 0.4 eV, as the sheet isn't at its own lattice constant, so the spread here isn't that of the fully relaxed methods.", "r²SCAN+rVV10": 1.65, "HSE06+D3(BJ)": 1.79, "rev-vdW-DF2": 1.55, "RPBE+D3(0)": 1.45}, {"member": "CO₂", "note": "There is no barrier to give, as no path gave a reliable top. On the quicker settings the roughly relaxed images of one rise to about +1.06 eV from the free gas, though they may have skipped a higher point, or lie over a lower way. The search met a minimum in which the gas has bonded to the sheet, 0.71 eV under the free gas in r²SCAN+rVV10, which includes any change in the sheet's own form. The barrier to that wasn't calculated. At the bonded minimum the guest has pulled one of the sheet's atoms from its place."}, {"member": "Cl₂", "note": "There is no barrier to give, as the learned potential found no way on which the gas came through whole and left the sheet's atoms in their places. DFT didn't test that. The search met a minimum in which the gas has broken, 2.66 eV under the free gas in r²SCAN+rVV10, which includes any change in the sheet's own form. In it, HCl has no bond to the sheet. The barrier to that wasn't calculated. At the bonded minimum the guest has pulled one of the sheet's atoms from its place."}, {"member": "Kr", "note": "At the top the sheet's bonds are 0.58 Å longer in all than when it is empty. By a fit across our cases, that alone lowers RPBE+D3(0)'s value by about 0.5 eV, as the sheet isn't at its own lattice constant, so the spread here isn't that of the fully relaxed methods.", "r²SCAN+rVV10": 2.12, "HSE06+D3(BJ)": 2.24, "rev-vdW-DF2": 1.97, "RPBE+D3(0)": 1.87}, {"member": "Xe", "note": "At the top the sheet's bonds are 0.72 Å longer in all than when it is empty. By a fit across our cases, that alone lowers RPBE+D3(0)'s value by about 0.6 eV, as the sheet isn't at its own lattice constant, so the spread here isn't that of the fully relaxed methods.", "r²SCAN+rVV10": 2.87, "HSE06+D3(BJ)": 2.93, "rev-vdW-DF2": 2.64, "RPBE+D3(0)": 2.54}], "agreement": {"margin": 0.05, "all methods": {"on_each_member's_sign": {"agree": 16, "disagree": 0}, "on_each_pair's_order": {"agree": 114, "disagree": 0, "too_close_to_tell": 6}}, "HSE06+D3(BJ) against r²SCAN+rVV10": {"on_each_member's_sign": {"agree": 16, "disagree": 0}, "on_each_pair's_order": {"agree": 115, "disagree": 0, "too_close_to_tell": 5}, "mean_difference": 0.133, "mean_absolute_difference_as_percent_of_the_mean_size": 9.9, "mean_absolute_difference_in_changes_between_members_as_percent_of_their_mean_size": 9.0}, "rev-vdW-DF2 against r²SCAN+rVV10": {"on_each_member's_sign": {"agree": 16, "disagree": 0}, "on_each_pair's_order": {"agree": 116, "disagree": 0, "too_close_to_tell": 4}, "mean_difference": -0.0644, "mean_absolute_difference_as_percent_of_the_mean_size": 5.3, "mean_absolute_difference_in_changes_between_members_as_percent_of_their_mean_size": 9.9}, "RPBE+D3(0) against r²SCAN+rVV10": {"on_each_member's_sign": {"agree": 16, "disagree": 0}, "on_each_pair's_order": {"agree": 116, "disagree": 0, "too_close_to_tell": 4}, "mean_difference": -0.198, "mean_absolute_difference_as_percent_of_the_mean_size": 14.7, "mean_absolute_difference_in_changes_between_members_as_percent_of_their_mean_size": 10.4}}}, {"quantity": "the lowest unbonded minimum that was found at the opening before any hump of the way through, from above, over the free gas and the empty sheet (negative where it binds), in eV", "methods_and_checks": ["Plane-wave PAW DFT in VASP 6.6.1, on a neutral, free-standing sheet. r²SCAN+rVV10 (in TaS₂ and NbS₂, rev-vdW-DF2) relaxed the minima and paths, which the learned potential PET-MAD-S 1.6 proposed, and the other functionals are single points at its structures. Energies are static, with no zero-point terms. This kind missed four of its five marks against measurements, in r²SCAN+rVV10, one of them only for want of two rates. The barriers out of bilayer silica's cage for Ar, Kr and Xe are 1% under, 11% over and 22% over those that we infer from release temperatures on Ru (Zhong et al., Adv. Funct. Mater. 29, 1806583), so their rise from Ar to Xe is 57% too steep. Ten wells on graphene are 19% deeper in all than values scaled from graphite's, and neon's twice as deep. Three wells' heights are within 4%. Of twelve measured limits on rates through perfect sheets, ten are met, and for two we have no rate. We found no measured barrier for a known vacancy, boundary or hole, so those are unchecked. The search can miss a lower path or minimum. Eight random cases were searched again, harder and from another seed: seven gave the same within 2 meV, and one a top 16% higher. In cells 1.8 times as large, three cases on graphene and h-BN had tops and wells within 7%. The other functionals are at the main one's lattice constant, so part of their spread is strain. In graphene and h-BN, RPBE gains about 0.8 eV for each Å by which the sheet's bonds lengthen in all, which can be most of a low barrier, and rev-vdW-DF2 a third of that. On the chalcogenides that turns the relaxations' noise into up to 0.01 eV, or all of helium's well. "], "members": [{"member": "H₂", "r²SCAN+rVV10": -0.045, "HSE06+D3(BJ)": -0.046, "rev-vdW-DF2": -0.054, "RPBE+D3(0)": -0.074}, {"member": "He", "r²SCAN+rVV10": -0.012, "HSE06+D3(BJ)": -0.011, "rev-vdW-DF2": -0.021, "RPBE+D3(0)": -0.032}, {"member": "CH₄", "r²SCAN+rVV10": -0.133, "HSE06+D3(BJ)": -0.13, "rev-vdW-DF2": -0.124, "RPBE+D3(0)": -0.145}, {"member": "NH₃", "r²SCAN+rVV10": -0.244, "HSE06+D3(BJ)": -0.208, "rev-vdW-DF2": -0.216, "RPBE+D3(0)": -0.231}, {"member": "H₂O", "r²SCAN+rVV10": -0.232, "HSE06+D3(BJ)": -0.148, "rev-vdW-DF2": -0.208, "RPBE+D3(0)": -0.236}, {"member": "HF", "r²SCAN+rVV10": -0.3, "HSE06+D3(BJ)": -0.25, "rev-vdW-DF2": -0.28, "RPBE+D3(0)": -0.28}, {"member": "Ne", "r²SCAN+rVV10": -0.064, "HSE06+D3(BJ)": -0.025, "rev-vdW-DF2": -0.036, "RPBE+D3(0)": -0.043}, {"member": "CO", "r²SCAN+rVV10": -0.128, "HSE06+D3(BJ)": -0.11, "rev-vdW-DF2": -0.115, "RPBE+D3(0)": -0.134}, {"member": "N₂", "r²SCAN+rVV10": -0.107, "HSE06+D3(BJ)": -0.099, "rev-vdW-DF2": -0.099, "RPBE+D3(0)": -0.111}, {"member": "NO", "r²SCAN+rVV10": -0.148, "HSE06+D3(BJ)": -0.095, "rev-vdW-DF2": -0.128, "RPBE+D3(0)": -0.13}, {"member": "O₂", "r²SCAN+rVV10": -0.124, "HSE06+D3(BJ)": -0.071, "rev-vdW-DF2": -0.102, "RPBE+D3(0)": -0.098}, {"member": "H₂S", "r²SCAN+rVV10": -0.219, "HSE06+D3(BJ)": -0.214, "rev-vdW-DF2": -0.2, "RPBE+D3(0)": -0.231}, {"member": "HCl", "r²SCAN+rVV10": -0.256, "HSE06+D3(BJ)": -0.215, "rev-vdW-DF2": -0.251, "RPBE+D3(0)": -0.279}, {"member": "Ar", "r²SCAN+rVV10": -0.11, "HSE06+D3(BJ)": -0.092, "rev-vdW-DF2": -0.096, "RPBE+D3(0)": -0.097}, {"member": "CO₂", "r²SCAN+rVV10": -0.202, "HSE06+D3(BJ)": -0.146, "rev-vdW-DF2": -0.165, "RPBE+D3(0)": -0.181}, {"member": "Cl₂", "r²SCAN+rVV10": -0.31, "HSE06+D3(BJ)": -0.22, "rev-vdW-DF2": -0.31, "RPBE+D3(0)": -0.27}, {"member": "Kr", "r²SCAN+rVV10": -0.136, "HSE06+D3(BJ)": -0.136, "rev-vdW-DF2": -0.121, "RPBE+D3(0)": -0.119}, {"member": "Xe", "r²SCAN+rVV10": -0.17, "HSE06+D3(BJ)": -0.193, "rev-vdW-DF2": -0.154, "RPBE+D3(0)": -0.152}], "agreement": {"margin": 0.02, "all methods": {"on_each_member's_sign": {"agree": 17, "disagree": 0, "too_close_to_tell": 1}, "on_each_pair's_order": {"agree": 113, "disagree": 3, "too_close_to_tell": 37}}, "HSE06+D3(BJ) against r²SCAN+rVV10": {"on_each_member's_sign": {"agree": 17, "disagree": 0, "too_close_to_tell": 1}, "on_each_pair's_order": {"agree": 117, "disagree": 2, "too_close_to_tell": 34}, "mean_difference": 0.0295, "mean_absolute_difference_as_percent_of_the_mean_size": 19.7, "mean_absolute_difference_in_changes_between_members_as_percent_of_their_mean_size": 36.3}, "rev-vdW-DF2 against r²SCAN+rVV10": {"on_each_member's_sign": {"agree": 17, "disagree": 0, "too_close_to_tell": 1}, "on_each_pair's_order": {"agree": 130, "disagree": 0, "too_close_to_tell": 23}, "mean_difference": 0.0144, "mean_absolute_difference_as_percent_of_the_mean_size": 10.1, "mean_absolute_difference_in_changes_between_members_as_percent_of_their_mean_size": 14.3}, "RPBE+D3(0) against r²SCAN+rVV10": {"on_each_member's_sign": {"agree": 17, "disagree": 0, "too_close_to_tell": 1}, "on_each_pair's_order": {"agree": 126, "disagree": 0, "too_close_to_tell": 27}, "mean_difference": 0.00539, "mean_absolute_difference_as_percent_of_the_mean_size": 10.8, "mean_absolute_difference_in_changes_between_members_as_percent_of_their_mean_size": 22.7}}}]}